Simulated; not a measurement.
{"guest": "Zn", "face": "RuAl(110)", "about": "Zn in place of Ru, from the face inwards. That bears on whether it gathers at the face of a growing film of RuAl, or is buried in it. The face was cut from the crystal with a = 2.99 Å, with Al and Ru outermost. In r²SCAN+rVV10 a thinner clean slab has a lower magnetic state, which isn't used.", "method": "Plane-wave PAW DFT in VASP 6.6.1, with its usual datasets at 450 eV. rev-vdW-DF2 made the structures, from the proposals of the learned potential PET-MAD. RPBE, BEEF-vdW and r²SCAN+rVV10 are single points on those, with all lengths scaled to each one's own lattice. The face is an ideal one, in a small cell with no other defect, and energies are electronic unless they say otherwise. The slab is Al36Ru36, 10.6 Å thick with its lowest 24 atoms held, in a cell of 0.76 nm² by 24.1 Å. Its k-mesh is 3×3 for structures and 4×4 shifted for energies, which are extrapolated from a Gaussian smearing of 0.2 eV, and have a dipole correction. The slab's runs have no spin, and each state was tested for a magnet from one start in rev-vdW-DF2. Against rev-vdW-DF2's, lengths are +1.0% in RPBE, +0.6% in BEEF-vdW, -0.4% in r²SCAN+rVV10. The guest is counted from solid Zn, and the atom that it replaces from solid Ru, which needn't be in equilibrium with this compound.", "search": "One Ru atom was replaced in each of 3 of its planes. At each site, PET-MAD relaxed 32 starts up to 1.5 Å off the site, and DFT the lowest one or two that stayed within 2.4 Å of it and left the other atoms on theirs. Any structure in which whole planes of the film had slid was set aside, even if lower, since these values are for the unfaulted film. The guest may be lower between the atoms, on top of the face, or where a neighbour has filled the site, none of which is sought here, and nor is any barrier.", "known_errors": ["Our check against measurements, mostly quoted ones, had only lone atoms in pure metals, with no halogen and only two on a lattice site. It added the interstitials' zero-point energies. For the deepest H's energy against the enthalpy of solution in the bulk, in 14 cases (H), rev-vdW-DF2 was off by a mean 0.11 eV (24% of their mean size), and by 21% in the changes between them, which met our mark. The first figure is 42% in RPBE, 52% in BEEF-vdW and 23% in r²SCAN+rVV10. For the face's state against the deepest, beside the enthalpy of segregation, in 15 cases (C, S, Si and H), rev-vdW-DF2 was off by a mean 0.29 eV (23% of their mean size), and by 56% in the changes between them, which missed our mark. The first figure is 25% in RPBE, 25% in BEEF-vdW and 30% in r²SCAN+rVV10. Those on a lattice site were off by 0.70 eV (50%) and 0.75 eV (79%), against measurements that we had marked beforehand as weak.", "In random samples, the differences between a case's states and tops moved by a mean 0.01 eV (1% of their mean size) and at most 0.10 eV, in 174 cases, with two more k-points each way in rev-vdW-DF2. Lone atoms' formation energies then moved by a mean 0.01 eV (1% of their mean size) and at most 0.14 eV, in 171 cases. The Bader charges' grid wasn't tested.", "Our DFT code, a second code with its own datasets, differed on the energies between states and tops by a mean 0.02 eV (1% of their mean size) and at most 0.14 eV, in 122 cases, and in r²SCAN+rVV10 by a mean 0.02 eV (1% of their mean size) and at most 0.15 eV, in 122 cases. It didn't repeat the formation energies.", "On lattice sites, a larger slab moved those differences in rev-vdW-DF2 by a mean 0.11 eV (13% of their mean size) and at most 0.53 eV, in 18 cases, and the formation energies by a mean 0.09 eV (5% of their mean size) and at most 0.59 eV, in 20 cases.", "Between the atoms, a larger slab moved those differences in rev-vdW-DF2 by a mean 0.08 eV (4% of their mean size) and at most 0.37 eV, in 9 cases, and the formation energies by a mean 0.05 eV (4% of their mean size) and at most 0.20 eV, in 9 cases.", "With three times the starts, on the same potential, 1 of 119 states and 1 of 15 tops were new or over 0.05 eV lower."], "sites": [{"site_under_the_outermost_atoms_Å": 0.0, "the_guest_lies": "in the site", "formation_energy_eV": {"rev-vdW-DF2": -0.65, "RPBE": -0.53, "BEEF-vdW": -0.5, "r²SCAN+rVV10": -0.66, "range": "0.16 eV, 27% of their mean size", "signs": "agree"}, "energy_over_that_at_4.2_Å_eV": {"rev-vdW-DF2": -1.21, "RPBE": -1.1, "BEEF-vdW": -1.11, "r²SCAN+rVV10": -1.12, "range": "0.11 eV, 10% of their mean size", "signs": "agree"}, "in_rev-vdW-DF2": {"move_off_the_site_Å": 0.2, "height_over_the_clean_face's_outermost_atoms_Å": 0.18, "nearest_neighbours_Å": {"Al": [2.66, 2.66, 2.69, 2.69, 2.78, 2.79], "Ru": [2.9, 2.9, 3.09, 3.09]}, "bader_charge_e": -0.31, "largest_move_of_a_film_atom_Å": 0.11, "it_and_its_neighbours_Å": "Zn 0.00 0.00 0.18; Al 1.52 2.18 -0.01; Al -1.52 -2.18 -0.01; Al -2.59 0.71 0.00; Al 2.59 -0.71 0.00; Al 0.51 -1.44 -2.15; Al -0.51 1.44 -2.15; Ru -0.98 2.72 0.01; Ru 0.98 -2.72 0.01; Ru 1.98 0.70 -2.09; Ru -1.98 -0.70 -2.09"}}, {"site_under_the_outermost_atoms_Å": 2.1, "the_guest_lies": "in the site", "formation_energy_eV": {"rev-vdW-DF2": 0.22, "RPBE": 0.32, "BEEF-vdW": 0.36, "r²SCAN+rVV10": 0.25, "range": "0.14 eV, 49% of their mean size", "signs": "agree"}, "energy_over_that_at_4.2_Å_eV": {"rev-vdW-DF2": -0.34, "RPBE": -0.26, "BEEF-vdW": -0.25, "r²SCAN+rVV10": -0.21, "range": "0.13 eV, 49% of their mean size", "signs": "agree"}, "in_rev-vdW-DF2": {"move_off_the_site_Å": 0.08, "height_over_the_clean_face's_outermost_atoms_Å": -2.03, "nearest_neighbours_Å": {"Al": [2.66, 2.66, 2.68, 2.68, 2.72, 2.72, 2.74, 2.74], "Ru": [2.78, 2.78, 2.92, 2.92, 3.01, 3.01]}, "bader_charge_e": -0.24, "largest_move_of_a_film_atom_Å": 0.22, "it_and_its_neighbours_Å": "Zn 0.00 0.00 -2.03; Al 1.52 2.18 -2.11; Al -1.52 -2.18 -2.11; Al 2.58 -0.74 -2.12; Al -2.58 0.74 -2.12; Al -0.51 1.45 -4.28; Al 0.51 -1.45 -4.28; Al 0.52 -1.55 0.17; Al -0.52 1.55 0.17; Ru -1.88 -0.64 -0.09; Ru 1.88 0.64 -0.09; Ru -0.97 2.75 -2.11; Ru 0.97 -2.76 -2.11; Ru 1.97 0.70 -4.20; Ru -1.97 -0.70 -4.20"}}, {"site_under_the_outermost_atoms_Å": 4.2, "the_guest_lies": "in the site", "formation_energy_eV": {"rev-vdW-DF2": 0.56, "RPBE": 0.58, "BEEF-vdW": 0.61, "r²SCAN+rVV10": 0.47, "range": "0.14 eV, 25% of their mean size", "signs": "agree"}, "in_rev-vdW-DF2": {"move_off_the_site_Å": 0.04, "height_over_the_clean_face's_outermost_atoms_Å": -4.18, "nearest_neighbours_Å": {"Al": [2.67, 2.67, 2.68, 2.68, 2.69, 2.69, 2.7, 2.7], "Ru": [2.88, 2.88, 2.94, 2.94, 2.97, 2.97]}, "bader_charge_e": -0.4, "largest_move_of_a_film_atom_Å": 0.13, "it_and_its_neighbours_Å": "Zn 0.00 0.00 -4.18; Al -1.53 -2.19 -4.21; Al 1.53 2.19 -4.21; Al 0.52 -1.48 -2.01; Al -0.52 1.48 -2.01; Al -2.59 0.74 -4.21; Al 2.59 -0.74 -4.21; Al -0.51 1.45 -6.40; Al 0.51 -1.45 -6.40; Ru -1.94 -0.68 -2.16; Ru 1.94 0.68 -2.16; Ru -0.98 2.77 -4.21; Ru 0.98 -2.77 -4.21; Ru 1.96 0.69 -6.30; Ru -1.96 -0.69 -6.30"}}], "run_times": ["rev-vdW-DF2 single points on a crystal at several volumes in VASP, 3 runs (2 atoms): 370 to 471 s each on 16 vCPUs (AMD EPYC).", "RPBE single points on a crystal at several volumes in VASP, 3 runs (2 atoms): 29 to 47 s each on 16 vCPUs (AMD EPYC).", "BEEF-vdW single points on a crystal at several volumes in VASP, 3 runs (2 atoms): 263 to 384 s each on 16 vCPUs (AMD EPYC, Intel Xeon).", "r²SCAN+rVV10 single points on a crystal at several volumes in VASP, 3 runs (2 atoms): 96 to 166 s each on 16 vCPUs (AMD EPYC).", "a search with the learned potential PET-MAD, 4 runs (72 atoms): 33 to 50 s each on 16 vCPUs (AMD EPYC, Intel Xeon).", "rev-vdW-DF2 relaxation of a slab in VASP, with the learned potential PET-MAD choosing the steps, 5 runs (72 atoms): 670 to 1,141 s each on 16 vCPUs (AMD EPYC, Intel Xeon).", "rev-vdW-DF2 single point on a slab in VASP, with Bader's charges by critic2, 4 runs (72 atoms): 514 to 1,186 s each on 16 vCPUs (AMD EPYC, Intel Xeon).", "RPBE, BEEF-vdW and r²SCAN+rVV10 single points on a slab in VASP, 4 runs (72 atoms): 3,203 to 6,128 s each on 16 vCPUs (AMD EPYC, Intel Xeon).", "rev-vdW-DF2 test for spin in VASP, 4 runs (72 atoms): 1,594 to 2,730 s each on 16 vCPUs (AMD EPYC, Intel Xeon)."]}